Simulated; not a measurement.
{"formula": "Cu2C5NH4SCl", "space_group": "Pc", "property": "electronic permittivity and Born charges", "method": {"name": "HSE06 perturbation theory, with the ions held, on the structure from r²SCAN", "program": "dft", "known_error": "In our tests of HSE06 on 19 crystals without moments, the electronic permittivity was typically 2% from the measured one, and at worst 35% too low, but no tested crystal was molecular or hydrogen-bonded."}, "notes": ["The indices and the reflectance, at normal incidence, hold well below the gap and above the vibrations, and the polarisability is by Clausius and Mossotti's relation. A single permittivity is a mean over directions, and the single index and the reflectance follow from the mean electronic permittivity. The principal indices are listed lowest first, and the birefringence is their spread.", "Tensors have x along a and y in the plane of a and b, and a Born tensor is that of the atom at its site's listed position, with a row for each direction of the field. An element's sites are numbered in the structure's order.", "The structure's stability wasn't tested in HSE06.", "The remaining notes are on the crystal's structure and ground state.", "r²SCAN binds monovalent Cu in halides too weakly against divalent Cu and the metal, by 0.3 to 0.5 eV for each Cu atom in our tests against measurement. So it makes the real CuCl, CuBr and CuI unstable, and halides with less Cu too stable.", "r²SCAN puts Cu's and Ag's filled d levels too high, so such a compound's gap is typically 0.6 to 1.1 eV too narrow, and can close."], "structure": {"cell": {"a": 3.882, "b": 7.864, "c": 11.383, "beta": 93.38}, "sites": [["N", "2a", 0, 0.2399, 0], ["H", "2a", 0.1807, 0.3729, 0.3918], ["H", "2a", 0.217, 0.3178, 0.8479], ["H", "2a", 0.7166, 0.4919, 0.2127], ["H", "2a", 0.7776, 0.1915, 0.1576], ["Cu", "2a", 0.0265, 0.0065, 0.468], ["Cu", "2a", 0.4407, 0.1248, 0.6734], ["C", "2a", 0.0864, 0.466, 0.4523], ["C", "2a", 0.1075, 0.3621, 0.9281], ["C", "2a", 0.83, 0.4592, 0.131], ["C", "2a", 0.8628, 0.2908, 0.1001], ["C", "2a", 0.9465, 0.4146, 0.5568], ["S", "2a", 0.9274, 0.199, 0.6001], ["Cl", "2a", 0.4499, 0.0492, 0.3305]], "relaxed_in": "r²SCAN", "starting_structure": "a measured one from the Crystallography Open Database"}, "values": {"electronic_permittivity": 3.73, "refractive_index": 1.93, "principal_refractive_indices": [1.773, 1.924, 2.082], "birefringence": 0.309, "reflectance_below_the_gap": 0.101, "electronic_polarisability_Å3_per_formula_unit": 19.7, "electronic_permittivity_tensor": [[3.37, 0, -0.27], [0, 4.33, 0], [-0.27, 0, 3.48]], "born_charges_e": [{"site": "N", "mean": -0.69, "tensor": [[-0.45, -0.01, 0.09], [0.03, -1.07, -0.05], [0.13, -0.16, -0.55]]}, {"site": "H1", "mean": 0.15, "tensor": [[0.14, -0.01, 0.03], [0, 0.19, -0.02], [0.04, -0.02, 0.12]]}, {"site": "H2", "mean": 0.09, "tensor": [[0.09, 0, 0.08], [-0.01, 0.1, 0.03], [0.1, -0.01, 0.08]]}, {"site": "H3", "mean": 0.11, "tensor": [[0.12, 0.02, 0.08], [0, 0.11, -0.06], [0.11, -0.06, 0.09]]}, {"site": "H4", "mean": 0.16, "tensor": [[0.17, 0.02, -0.04], [0.04, 0.13, -0.07], [-0.02, -0.01, 0.17]]}, {"site": "Cu1", "mean": 0.82, "tensor": [[1.04, 0.05, -0.04], [0.02, 0.63, -0.19], [-0.01, -0.16, 0.8]]}, {"site": "Cu2", "mean": 0.66, "tensor": [[0.5, 0.08, 0.03], [0, 0.52, -0.3], [0.01, -0.47, 0.95]]}, {"site": "C1", "mean": -0.48, "tensor": [[-0.09, -0.24, 0.1], [-0.26, -0.89, 0.52], [0.14, 0.56, -0.45]]}, {"site": "C2", "mean": 0.35, "tensor": [[0.11, -0.13, -0.09], [0.13, 0.71, -0.17], [-0.17, 0.41, 0.24]]}, {"site": "C3", "mean": -0.46, "tensor": [[-0.06, -0.21, -0.05], [-0.13, -1.27, 0.01], [-0.09, 0.16, -0.04]]}, {"site": "C4", "mean": 0.34, "tensor": [[0.09, 0.11, -0.04], [-0.22, 0.75, 0.44], [-0.06, -0.13, 0.19]]}, {"site": "C5", "mean": 0.56, "tensor": [[-0.28, -0.01, -0.1], [0.07, 1.76, -0.64], [-0.13, -0.45, 0.22]]}, {"site": "S", "mean": -0.42, "tensor": [[-0.17, -0.11, -0.15], [-0.04, -0.73, 0.59], [-0.09, 0.39, -0.36]]}, {"site": "Cl", "mean": -1.2, "tensor": [[-1.21, 0, 0.09], [-0.05, -0.93, -0.27], [0.02, -0.27, -1.46]]}]}, "ground_state": {"method": "r²SCAN", "program": "dft", "energy_above_hull_meV_per_atom": 238, "magnetic_order": "none"}, "run_times": {"this_property": ["HSE06 single point (28 atoms, 16 k-points): 30 s on 16 vCPUs (Intel Xeon).", "HSE06 DFPT permittivity and Born charges with their ground state (28 atoms, 16 k-points, further k-points of its own for the field's response): 6.4 min on 16 vCPUs (Intel Xeon).", "Together these used 1.8 vCPU-hours."]}}